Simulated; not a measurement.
{"material": "Im-3m Cs(110) on P6₃/mmc MnBi(10-10)", "family": "joints between two conductors", "design": {"substrate": "MnBi", "film": "Cs", "fit": 1}, "method": "One abrupt interface between two stoichiometric slabs in vacuum, at 0 K, with the film strained to the substrate. Indices are on the axes of each space group's standard setting. Each crystal was relaxed beforehand in r²SCAN+rVV10 in VASP. The learned potential PET-MAD ranked its faces and endings, and with D3 chose the arrangement, and but for magnetic metals and some other magnets set the film's thinning and inner displacements and each slab's far face, which DFT holds as they are. r²SCAN+rVV10 in our DFT code (PAW, 480 eV, dipole correction) relaxed up to 6 Å on each side of the interface, and the same atoms of each slab alone, for up to three pairs of endings. The values are those of the pair with the highest work of separation less the cost of its two cuts, which is the potential's less what the bare slabs gain in DFT.", "check_against_measurements": {"summary": "The works were compared with published values for 30 pairs. The 6 pairs of solid elements, whose values rest on estimated surface energies, were 0.27 J/m² off (root mean square), but the 24 of a metal on a carbide, nitride or boride, mostly measured as liquid drops and then raised by 28% (the median by which the solid metals' calculated surface energies exceed their liquids' measured surface tensions), were 1.3 J/m² too high on average, and their differences hardly beat predicting none (1.15 against 1.26 J/m²). The work functions of 41 faces, nearly all of elements, were 0.31 eV off, and 0.11 eV too low on average. Works between other compounds, and the distance, are unchecked. About a fifth of the library was added after this comparison: most of its magnets, ordered alloys and semimetals, every crystal of over 24 atoms, and those with Pr, Nd or a noble gas.", "properties": {"work of separation": {"bar": "missed, with an error in a change of 1.18 J/m², against a bar of 0.45 and 1.44 for predicting no change", "least_change_taken_as_resolved": "1.45 J/m²"}, "contact potential": {"bar": "missed, with an error in a change of 0.41 eV, against a bar of 0.30 and 0.82 for predicting no change", "least_change_taken_as_resolved": "0.45 eV"}}}, "warnings": ["r²SCAN often makes a magnetic metal's moments too large, as it may MnBi's.", "Nothing tests whether the two crystals would react, or whether this interface could be grown. Other faces, endings or oxygen contents can give very different values."], "caution": "Some of these results are doubtful; see the notes after them.", "substrate": {"formula": "MnBi", "space_group": "P6_3/mmc", "lattice_lengths_A": [4.28, 4.28, 5.998], "face": "(10-10)", "cells_in_the_ending": 1, "outer_planes_before_relaxing": "Bi, Mn₂ at 1.2 Å, Bi at 2.5 Å", "bare_work_function_eV": 4.42}, "film": {"formula": "Cs", "space_group": "Im-3m", "lattice_lengths_A": [6.161, 6.161, 6.161], "face": "(110)", "cells_in_the_ending": 1, "outer_planes_before_relaxing": "Cs, Cs at 4.4 Å", "note": "The lattice lengths are the unstrained crystal's, and the bare levels the strained film's.", "bare_work_function_eV": 2.21}, "fit": "2 cells of Cs(110) on 2 of MnBi(10-10), with [001] along [0001], in 51.3 Å² and 38 atoms; the film is strained by −1.8% and −2.6% in the plane and +1.2% along its normal", "values": {"work_of_separation_J_per_m2": 0.96, "shortest_distance_across_A": 3.71, "contact_potential_eV": -2.21}, "standard_errors": {}, "definitions": {"work_of_separation_J_per_m2": "The energy to part the interface into two relaxed slabs, with the film still strained.", "shortest_distance_across_A": "The shortest distance between an atom of the substrate and one of the film.", "contact_potential_eV": "The film's work function less the substrate's, on the bare faces that join."}, "search": ["the learned potential PET-MAD, with D3's dispersion, relaxed 32 placings, and has a work of separation of 0.78 J/m² for this one", "MnBi ends, before relaxing and in one cell of its face, in Bi, Mn₂ at 1.2 Å, Bi at 2.5 Å", "the potential has no spin, and was given Ti in place of Mn", "in the search, magnetic MnBi kept its bulk's structure throughout"], "other_endings": [], "bonding": "shortest distance across 3.71 Å (Cs–Mn, the film's atom first); contacts within 1.17 times their covalent radii and 0.7 Å of both atoms' shortest: Cs–Mn 7.8 per nm² at 3.71–3.72 Å, Cs–Bi 15.6 per nm² at 4.04–4.24 Å", "magnetism": ["bulk MnBi is ferromagnetic, with 4.0 µB on Mn and 3.9 µB for each formula unit, which came lowest from 6 collinear starts in VASP's r²SCAN before it was relaxed, by 113 meV for each magnetic atom; longer and non-collinear orders weren't tried, and the real crystal's may differ", "in our DFT code's spheres, which differ from VASP's, its magnetic atoms nearest the interface have 4.2 µB on Mn, against 4.2 µB on Mn at the bare face; inside the slab they have 4.1 µB on Mn", "with spins started as in the bulk, the joined cell has 63.6 µB, and its parts 63.0"], "moments_of_the_structures_atoms_bohr_magnetons": [-0.24, 4.21, 4.21, -0.17, -0.17, 4.07, 4.07, -0.17, -0.17, 4.06, 4.06, -0.14, -0.18, 4.17, 4.17, -0.13, -0.24, 4.21, 4.21, -0.17, -0.17, 4.07, 4.07, -0.17, -0.17, 4.06, 4.06, -0.14, -0.18, 4.17, 4.17, -0.13, -0.01, -0.04, 0.02, 0.01, 0.02, 0.02], "structure": {"cell_A": [[0.0, 5.998, 0.0], [-8.56, 0.0, 0.0], [0.0, 0.0, 38.4]], "symbols": "Bi Mn Mn Bi Bi Mn Mn Bi Bi Mn Mn Bi Bi Mn Mn Bi Bi Mn Mn Bi Bi Mn Mn Bi Bi Mn Mn Bi Bi Mn Mn Bi Cs Cs Cs Cs Cs Cs", "substrate_atoms": 32, "positions_from_the_learned_potential_A": [[-4.28, 1.5, 6.73], [-2.14, 0.0, 7.96], [-2.14, 3.0, 7.96], [-0.0, 4.5, 9.2], [-2.14, 1.5, 10.43], [-0.0, 0.0, 11.67], [-0.0, 3.0, 11.67], [-2.14, 4.5, 12.9], [-4.28, 1.5, 14.14], [-2.14, 0.0, 15.38], [-2.14, 3.0, 15.38], [-0.0, 4.5, 16.61], [-2.14, 1.5, 17.85], [-4.28, 0.0, 19.08], [-4.28, 3.0, 19.08], [-2.14, 4.5, 20.32], [-8.56, 1.5, 6.73], [-6.42, 0.0, 7.96], [-6.42, 3.0, 7.96], [-4.28, 4.5, 9.2], [-6.42, 1.5, 10.43], [-4.28, 0.0, 11.67], [-4.28, 3.0, 11.67], [-6.42, 4.5, 12.9], [-8.56, 1.5, 14.14], [-6.42, 0.0, 15.38], [-6.42, 3.0, 15.38], [-4.28, 4.5, 16.61], [-6.42, 1.5, 17.85], [0.0, 0.0, 19.08], [0.0, 3.0, 19.08], [-6.42, 4.5, 20.32], [-2.52, 0.02, 31.67], [-2.52, 3.02, 27.27], [-0.35, 1.5, 22.45], [-6.8, 3.02, 31.67], [-6.8, 0.02, 27.27], [-4.62, 1.5, 22.45]], "relaxed_positions_A": [[-4.28, 1.5, 6.73], [-2.14, 0.0, 7.96], [-2.14, 3.0, 7.96], [0.0, 4.5, 9.2], [-2.14, 1.5, 10.43], [0.0, 0.0, 11.67], [0.0, 3.0, 11.67], [-2.14, 4.5, 12.9], [-4.28, 1.5, 14.14], [-2.14, 0.02, 15.39], [-2.14, 2.98, 15.39], [-0.0, 4.5, 16.53], [-2.15, 1.5, 17.93], [-4.29, -0.1, 19.02], [-4.29, 3.09, 19.02], [-2.18, 4.5, 20.49], [-8.56, 1.5, 6.73], [-6.42, 0.0, 7.96], [-6.42, 3.0, 7.96], [-4.28, 4.5, 9.2], [-6.42, 1.5, 10.43], [-4.28, 0.0, 11.67], [-4.28, 3.0, 11.67], [-6.42, 4.5, 12.9], [-8.56, 1.5, 14.14], [-6.42, 0.02, 15.39], [-6.42, 2.98, 15.39], [-4.28, 4.5, 16.53], [-6.43, 1.5, 17.93], [-0.01, -0.1, 19.02], [-0.01, 3.09, 19.02], [-6.46, 4.5, 20.5], [-2.49, 0.03, 31.59], [-2.49, 3.03, 27.19], [-0.23, 1.5, 22.37], [-6.77, 3.03, 31.59], [-6.77, 0.03, 27.19], [-4.5, 1.49, 22.37]], "largest_force_eV_per_A": 0.057}, "notes_on_the_results": {"warnings": ["The joined cell has rearranged, moving an atom of Cs in Cs by 2.8 Å, and another search could end elsewhere."]}, "run_times": ["structure search with the learned potential PET-MAD and D3 (38 atoms): 90 s on 16 vCPUs (AMD EPYC).", "r²SCAN+rVV10 relaxation of a slab in our DFT code, 2 runs (6 to 38 atoms): 20 to 3,891 s each on 16 vCPUs (AMD EPYC).", "r²SCAN+rVV10 single point of a slab in our DFT code, 2 runs (6 to 38 atoms): 29 to 2,706 s each on 16 vCPUs (Intel Xeon).", "r²SCAN+rVV10 relaxation of a slab in our DFT code (32 atoms): 54 s on 16 vCPUs (AMD EPYC).", "r²SCAN+rVV10 single point of a slab in our DFT code (32 atoms): 48 s on 16 vCPUs (AMD EPYC)."]}